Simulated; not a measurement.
{"formula": "CsMnIO6", "space_group": "P312", "property": "orbital make-up of the electronic states", "method": {"name": "r²SCAN, with Löwdin's projections of the states", "program": "our DFT code", "known_error": "In our tests on 61 crystals, our DFT code and VASP agreed within 0.05 eV on a centre and 1 point on a share nine times in ten, but another choice of orbitals often changes a share by 10 to 60% of itself, and typically moves a centre by 0.1 eV, or by 0.3 for an early metal's d and 0.7 for a metal's p."}, "notes": ["Our DFT code projects the states on free atoms' orbitals, made orthogonal by Löwdin's method, and our own script averages over energy, so counts and shares are approximate.", "A shell's centre is the mean energy of the middle 80% of its filled states, over all its element's atoms, and its marks are the means around their 10% and 90% points. Its count includes its share of the bonds, so a formally empty shell has one too.", "What a shell has below the lowest energy that is counted, as in the 2s bands of N, O and F, is left out, so its count can be short.", "Energies are from the valence-band top, and states are counted down to −12 eV, or −17 for Cs 5p. A shell may have gaps between its marks, so its centre is a mean and needn't be a level. Weight in a distant band can pull a mark far out, and the centre too.", "The shares of the highest filled and the lowest empty state are means over any states that are degenerate with them. Those within 0.3 eV can differ, since a flatter band nearby can outweigh that state.", "The rest of the states lies in shells that aren't named, such as most elements' outer s, or in no orbital, as between the atoms. Most metals' empty p shells aren't projected on, so their neighbours' counts and shares take in part of that weight.", "The empty d shell of Cs isn't projected on, so the other atoms' shares take in part of that weight.", "These states are calculated without spin–orbit coupling, which would split Cs 5p and I 5p.", "The remaining notes are on the crystal's structure and ground state.", "r²SCAN can choose the wrong magnetic order, or give one to a crystal that really has none."], "caution": "The crystal's structure or ground state is in some doubt; see the notes after the results.", "structure": {"cell": {"a": 5.039, "c": 6.857}, "sites": [["Cs", "1a", 0, 0, 0], ["Mn", "1d", "1/3", "2/3", 0.5], ["I", "1f", "2/3", "1/3", 0.5], ["O", "6l", 0.3821, 0.0019, 0.6549]], "relaxed_in": "r²SCAN", "starting_structure": "a calculated one, made by putting other elements into a structure from the Materials Project or the Crystallography Open Database and relaxing it with the learned potential PET-OMat"}, "values": {"filled_shells": {"Cs 5p": {"electrons_per_atom": 6.0, "centre_eV": -5.68, "lower_mark_eV": -6.2, "upper_mark_eV": -4.6}, "Mn 3d": {"electrons_per_atom": 4.8, "centre_eV": -2.73, "lower_mark_eV": -5.3, "upper_mark_eV": -0.3}, "I 5p": {"electrons_per_atom": 1.4, "centre_eV": -6.13, "lower_mark_eV": -6.5, "upper_mark_eV": -3.9}, "O 2p": {"electrons_per_atom": 4.9, "centre_eV": -2.46, "lower_mark_eV": -5.9, "upper_mark_eV": -0.6}}, "shares_within_0.3_eV_of_the_valence_band_top_percent": {"O 2p": 65, "Mn 3d": 32, "I 5p": 1, "the rest": 2}, "shares_within_0.3_eV_of_the_conduction_band_bottom_percent": {"Mn 3d": 61, "O 2p": 25, "I 5p": 1, "the rest": 14}, "shares_of_the_highest_filled_state_percent": {"O 2p": 68, "Mn 3d": 30, "I 5p": 1, "the rest": 2}, "shares_of_the_lowest_empty_state_percent": {"Mn 3d": 56, "O 2p": 25, "I 5p": 1, "the rest": 18}}, "ground_state": {"method": "r²SCAN", "program": "our DFT code", "energy_above_hull_meV_per_atom": 0, "magnetic_order": "antiferromagnetic"}, "notes_on_the_results": {"notes": ["The highest energy at which Cs 5p holds most of the states is −5.30 eV, with no empty range between that and the next filled states.", "The remaining notes are on the crystal's structure and ground state.", "Without a U, the gap in r²SCAN of a compound with moments on an open d shell can be several times too narrow."]}, "run_times": {"this_property": ["Our DFT code, r²SCAN single point with density of states (18 atoms, 60 k-points, 616-point k-mesh for the density of states, spin-polarised): 44 s on 16 vCPUs (AMD EPYC)."]}}